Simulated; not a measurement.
{"formula": "Cu3N", "space_group": "Pm-3m", "property": "point defect", "of": {"defect": "S on N's site"}, "method": {"name": "HSE06 supercell at one k-point, with the atoms held where r²SCAN left them after a search in PBEsol, and corrected for its size", "program": "VASP 6.6.1, with our DFT code for the band gap and the permittivities, and pydefect 0.10.1 for the correction", "known_error": "Twenty donors' levels were 0.13 eV from measured ones on average, but the eight deeper than 0.1 eV were 0.3 off and the worst 1.2."}, "notes": ["Charges from +1 to −1 were calculated, in a supercell of 64 atoms whose images lie 10.7 Å apart. There, at one mean-value k-point, away from Γ, VASP relaxed ten defect structures with PBEsol, and then, with r²SCAN, the best at each charge that the defect held. A relaxation stops, often at its first step in the second functional, once it is predicted to gain under 4 meV more in the first or 8 meV in the second, and that gain is counted. One that runs out of steps may have up to 50 meV left. The size correction (after Kumagai and Oba) uses a static permittivity of 12.9.", "Only the nearest neighbours are listed, so longer bonds may be left out."], "caution": "Some of these results are doubtful; see the notes after them.", "structure": {"cell": {"a": 3.788}, "sites": [["Cu", "3c", 0, 0.5, 0.5], ["N", "1b", 0.5, 0.5, 0.5]], "relaxed_in": "r²SCAN", "starting_structure": "a measured one from the Crystallography Open Database"}, "values": {"host_band_gap_eV": 0.87}, "ground_state": {"method": "r²SCAN", "program": "our DFT code", "energy_above_hull_meV_per_atom": 242, "magnetic_order": "none"}, "notes_on_the_results": {"notes": ["VASP then ran HSE06 on three of the defect's structures and on the perfect cell, with the atoms held. Those are the states that were stable in r²SCAN or might become so, and the hybrid hasn't tested any other charge. The valence-band top is the perfect cell's highest level, moved by r²SCAN's step from its k-point to the true top, and the gap of 0.9 eV is HSE06's by our DFT code.", "The study in r²SCAN has these doubts. At a charge of 0 the search missed a lower structure, that of the next charge, so its energy and levels aren't settled. That charge may be the lowest in mid-gap, so the energy there isn't settled. The hybrid ran only on its structures, so a level beside a charge of 0 isn't settled here either.", "A carrier is widely spread in the hybrid. In so small a cell its exchange with itself and the size correction then make its level too deep, so that isn't settled.", "As the Fermi level rises through the gap, the defect's charge seems to go from +1 to 0, then −1. (+1/0) isn't settled, and came out 0.27 eV above the valence-band top and 0.59 eV below the conduction-band bottom. (0/−1) isn't settled, and came out 0.85 eV above the valence-band top and 0.02 eV below the conduction-band bottom.", "Counting from the valence-band top, the study from r²SCAN's energies, in the same gap, has (0/−1) at 0.69 eV. Not all of that study's levels are settled.", "At a charge of +1, it has 6 Cu at 2.06 Å, where N had 6 Cu at 1.89 Å. At a charge of 0, with one unpaired electron, it has 5 Cu at 2.13 to 2.40 Å, where N had 6 Cu at 1.89 Å (of which 1 Cu is now 3.08 Å away), and lies 0.7 Å off the site, and one Cu atom has moved 2.7 Å off its site. At a charge of −1, it has 4 Cu at 2.12 to 2.22 Å, where N had 6 Cu at 1.89 Å (of which 2 Cu are now 3.31 to 3.43 Å away), and lies 0.6 Å off the site, and 2 Cu atoms have moved 2.7 Å off their sites.", "At a charge of 0 a carrier has a wide orbital, which in so small a cell gains up to 0.15 eV too much by exchange with itself, so it may be bound that much less.", "The remaining notes are on the crystal's structure and ground state.", "Learned potentials relaxed some other structures of this formula and put them higher, and DFT didn't calculate them, so one may still be lower.", "In r²SCAN, a gap as narrow as this crystal's is often half the real one, or less."]}, "run_times": {"this_property": ["Our DFT code, r²SCAN single point (4 atoms, 256 k-points): 4 s on 4 vCPUs (AMD EPYC).", "Our DFT code, HSE06 single point with band energies (4 atoms, 256 k-points, bands at 1 k-point): 12 s on 16 vCPUs (AMD EPYC).", "Our DFT code, HSE06 single point (4 atoms, 256 k-points): 6 s on 16 vCPUs (AMD EPYC).", "Our DFT code, r²SCAN single point with band energies (4 atoms, 500 k-points, bands at 4 k-points): 5 s on 4 vCPUs (AMD EPYC).", "Our DFT code, r²SCAN DFPT Γ-point phonons, permittivity and Born charges with their ground state (4 atoms, 500 k-points, 5,324-point k-mesh for the density and further k-points of its own for the field's response): 89 s on 4 vCPUs (Intel Xeon).", "pydefect, finite-size charge corrections, 11 runs: 2 to 3 s each on 4 vCPUs (AMD EPYC), summing to 31 s.", "Its runs, timed or not, include those on the perfect crystal, and the semilocal search for the defect's structures."]}}